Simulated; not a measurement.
{"formula": "CeSiI", "space_group": "P-3m1", "property": "magnetic ground state among collinear orders", "method": {"name": "r²SCAN+rVV10", "program": "dft", "known_error": "On compounds of Ce, Yb and the actinides in our tests, it told rightly whether a magnet has a net moment or is an antiferromagnet in 29 of 41, and gave moments to 30 of 43 that have no magnetic order."}, "notes": ["The moments are spins alone, and a site's is that within a sphere whose radius is about 0.4 of its atom's shortest bond.", "The values with spin–orbit coupling rest on a further run, with no atom moved and the spins started along c. All the others leave it out.", "r²SCAN leaves the 4f electron of trivalent Ce at the Fermi level, which can make an insulator a metal. A partly filled 4f shell has several states in r²SCAN, and a calculation can end in one that is up to 0.1 eV per atom above the lowest.", "Without a U, r²SCAN+rVV10 can turn an insulating oxide or halide with moments into a metal.", "r²SCAN+rVV10 can give a metal moments that are too large, or that the real one lacks, and can choose the wrong order.", "The moment on Ce is the spin alone, without the orbital moment, which opposes the spin and is usually larger."], "caution": "Some of these results are doubtful; see the notes after them.", "values": {"magnetic_order": "antiferromagnetic", "kind_of_order_is_decided_in_this_method": false, "net_moment_μB_per_formula_unit": 0.0, "site_moments_μB": {"Ce": [0.95, -0.95]}, "with_spin_orbit": {"sizes_of_spin_moments_μB": {"Ce": 0.94}}, "without_it_on_the_same_k_points": {"sizes_of_spin_moments_μB": {"Ce": 0.95}}, "list_of_orders": [{"order": "spins opposed in all of the Ce–Ce pairs at 3.93 Å, 2/3 at 4.14 Å and all at 7.75 Å", "energy_meV_per_magnetic_atom": -97}, {"order": "spins opposed in all of the Ce–Ce pairs at 3.93 Å, 2/3 at 4.14 Å and none at 7.75 Å", "energy_meV_per_magnetic_atom": -97}, {"order": "spins opposed in none of the Ce–Ce pairs at 3.93 Å, 2/3 at 4.14 Å and all at 7.75 Å", "energy_meV_per_magnetic_atom": -91}, {"order": "spins opposed in none of the Ce–Ce pairs at 3.93 Å, 2/3 at 4.14 Å and none at 7.75 Å", "energy_meV_per_magnetic_atom": -91}, {"order": "parallel spins", "energy_meV_per_magnetic_atom": 0}, {"order": "the ground state's order (spins opposed in all of the Ce–Ce pairs at 3.93 Å, none at 4.14 Å and all at 7.75 Å)", "energy_meV_per_magnetic_atom": 2.2}]}, "structure": {"cell": {"a": 4.156, "c": 11.76}, "sites": [["Ce", "2c", 0, 0, 0.1706], ["Si", "2d", "1/3", "2/3", 0.006], ["I", "2d", "1/3", "2/3", 0.6456]], "relaxed_in": "r²SCAN+rVV10", "starting_structure": "a calculated one from the Materials Project"}, "ground_state": {"method": "r²SCAN+rVV10", "program": "dft", "energy_above_hull_meV_per_atom": 0}, "notes_on_the_results": {"notes": ["By their coarse meshes of k-points, the list's energies can be several meV off.", "The magnetic order is undecided, since the states that were compared may fill their orbitals differently. The values are for the one that ends lowest. Spins are opposed in all of the Ce–Ce pairs at 4.01 Å and in none at 4.16 Å. The spins form alternating (001) layers, 4.0 to 7.7 Å apart.", "This is the lowest state found from ten collinear starts. The list's distances and energies, per Ce, are from rougher runs with fewer k-points, on the structure to which parallel spins first relaxed. With the two compared states relaxed and with the full k-points, this state lies 79 meV per Ce below parallel spins. The order that is lowest in the list ends 4.9 meV per Ce above this one. The list leaves out further states, from −84 up.", "In our runs on such 4f spins, the parallel order and the best opposed one mostly lie within a few meV, so a difference this large probably comes from another filling of the 4f orbitals. So the order is in doubt.", "Parallel spins gain 15.4 meV per Ce by a distortion that changes the crystal's symmetry, to which an opposed order led, and the comparison allows for that. Much of that gain may come from another filling of the f orbitals, and not from the atoms' moves."]}}